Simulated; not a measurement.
{"formula": "Mn3O4F2", "space_group": "P-1", "property": "magnetic ordering temperature, exchange couplings and magnons", "method": {"name": "r²SCAN+U (U = 1.7 eV on Mn) fit to collinear orders' energies, with a classical Monte Carlo", "program": "The DFT code and UppASD 6.0.2", "known_error": "On oxides and fluorides with a U it was mostly too low, and came within a quarter of the measured ordering temperature for 7 of 9 in our first test but only 1 of 11 in a second, where it gave 0.1 to 2 times the measured one, and it was far too high for a ferromagnetic iodide."}, "notes": ["These values belong to the calculated collinear order, which may well not be the real one, and another order would have others.", "The couplings are from the energies of collinear orders, with the relaxed crystal held. 24 runs were made, in cells of up to 36 atoms. The k-meshes have 60 to 120 points.", "The Curie–Weiss temperature is much rougher than an ordering temperature, and can have the wrong sign where couplings compete.", "A coupling's neighbours are the number of such pairs that an atom of its first site has, on average.", "With a U the couplings and magnons may still be too strong. Classical spins order too low, which can hide that in the temperature.", "An element's sites are numbered as they come in the structure.", "The remaining notes are on the crystal's structure and ground state.", "In our tests on oxides, the gap in r²SCAN with a U missed measured ones by 0.5 eV on average, and was about as often too wide as too narrow.", "r²SCAN+U can choose the wrong magnetic order, or give one to a crystal that really has none."], "caution": "Some of these results are doubtful; see the notes after them.", "values": {"neel_temperature_K": null, "mean_field_temperature_K": null, "curie_weiss_temperature_K": 30, "model_keeps_the_order": null, "magnon_bandwidth_meV": null, "mean_spins_with_what_they_induce_μB": {"Mn1": 4.0, "Mn2": 4.0, "Mn3": 4.0, "Mn4": 3.0}, "chief_couplings": [{"pair": "Mn2–Mn3", "distance_Å": 2.91, "neighbours": 2, "spins": "parallel", "J_meV": -1.8}, {"pair": "Mn4–Mn4", "distance_Å": 2.97, "neighbours": 1, "spins": "parallel", "J_meV": -3.1}, {"pair": "Mn1–Mn4", "distance_Å": 2.98, "neighbours": 2, "spins": "opposed", "J_meV": -14.0}, {"pair": "Mn3–Mn4", "distance_Å": 3.35, "neighbours": 1, "spins": "parallel", "J_meV": 6.7}, {"pair": "Mn3–Mn4", "distance_Å": 3.43, "neighbours": 1, "spins": "opposed", "J_meV": 2.0}, {"pair": "Mn3–Mn4", "distance_Å": 3.46, "neighbours": 1, "spins": "opposed", "J_meV": -4.8}, {"pair": "Mn3–Mn4", "distance_Å": 3.46, "neighbours": 1, "spins": "opposed", "J_meV": -4.3}, {"pair": "Mn3–Mn4", "distance_Å": 3.92, "neighbours": 1, "spins": "parallel", "J_meV": 9.6}, {"pair": "Mn1–Mn3", "distance_Å": 3.39, "neighbours": 2, "spins": "parallel", "J_meV": 3.5}, {"pair": "Mn1–Mn3", "distance_Å": 3.58, "neighbours": 2, "spins": "opposed", "J_meV": -4.3}, {"pair": "Mn1–Mn3", "distance_Å": 3.79, "neighbours": 2, "spins": "opposed", "J_meV": 7.0}, {"pair": "Mn1–Mn2", "distance_Å": 3.44, "neighbours": 2, "spins": "parallel", "J_meV": 3.8}, {"pair": "Mn2–Mn4", "distance_Å": 3.52, "neighbours": 2, "spins": "parallel", "J_meV": 3.9}, {"pair": "Mn2–Mn4", "distance_Å": 3.79, "neighbours": 2, "spins": "parallel", "J_meV": 4.5}]}, "structure": {"cell": {"a": 5.407, "b": 5.437, "c": 6.884, "alpha": 74.39, "beta": 73.78, "gamma": 75.99}, "sites": [["Mn", "1a", 0, 0, 0], ["Mn", "1b", 0, 0, 0.5], ["Mn", "2i", 0.3057, 0.3451, 0.1735], ["Mn", "2i", 0.3101, 0.3591, 0.6673], ["O", "2i", 0.0362, 0.6521, 0.6649], ["O", "2i", 0.0889, 0.125, 0.7008], ["O", "2i", 0.2118, 0.2569, 0.9603], ["O", "2i", 0.4275, 0.4352, 0.3748], ["F", "2i", 0.337, 0.7091, 0.9819], ["F", "2i", 0.4008, 0.9387, 0.3268]], "relaxed_in": "r²SCAN+U (U = 1.7 eV on Mn)", "starting_structure": "a calculated one from the Materials Project"}, "ground_state": {"method": "r²SCAN+U", "program": "dft", "energy_above_hull_meV_per_atom": 34, "magnetic_order": "antiferromagnetic"}, "notes_on_the_results": {"notes": ["They are fitted to E = −Σ J e·e over pairs of unit vectors, so a positive J favours parallel spins. There are 16 couplings, out to 3.9 Å, which take in those of longer bonds. Of the couplings, 2 are too small to tell from none, and taken as none. The fit misses the energies by 0.49 meV per spin, where those energies span 28 meV per spin. So large a misfit could hide weak couplings that matter, so the results are rough.", "All of one atom's couplings add up to: Mn1 +37.1, Mn2 +20.7, Mn3 +22.3, Mn4 +42.6 meV. In such a sum each counts as positive where it favours this order. In the model, parallel spins lie 12 meV per spin above this order, with the structure held.", "Cooled in UppASD, the model ends in a spiral or canted state, 0.34 meV per spin below this order. That gain is 2.1% of the cooled state's energy. In that state the Mn4–Mn4 pairs at 2.97 Å that are parallel in this order have a mean cosine of −0.10, and the Mn3–Mn4 pairs at 3.43 Å that are opposed in this order have a mean cosine of +0.23. The gain is under twice what the fit misses its own energies by, so it doesn't show which state is really lower.", "In a classical Monte Carlo (UppASD) the cooled state orders at 72 K, against 139 K in mean field. Since that state isn't the collinear order that was calculated, neither of its temperatures is given as a value.", "With the same couplings, quantum spins that all had one S would have mean-field and Curie–Weiss temperatures (S + 1)/S times as large as these classical ones. But the model's moments differ in size, and if the real spins do too, no such factor holds."]}, "run_times": {"this_property": ["r²SCAN+U single point, 24 runs (spin-polarised): from 13 s (18 atoms, 120 k-points) to 45 s (36 atoms, 72 k-points) on 16 vCPUs, summing to 10 min.", "UppASD, classical Heisenberg Monte Carlo temperature scan with the model's ground state (12 spins and 54 couplings per cell, supercells of some thousands of spins): 22 s on 16 vCPUs (Intel Xeon).", "Together these used 2.8 vCPU-hours."]}}